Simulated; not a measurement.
{"formula": "SrMg4Sn3", "space_group": "P4/mmm", "property": "plasma frequency and Fermi velocity", "method": {"name": "r²SCAN", "program": "The DFT code and BoltzTraP2 26.3.1", "known_error": "In our tests on 28 metals, its plasma frequencies missed the measured ones by 13% in the median and were mostly too high, most of all in the magnets Fe and FeSn, at 1.7 and 2.6 times the measured."}, "notes": ["BoltzTraP2 interpolated the bands from 605 irreducible k-points. The sums over the Fermi surface are at 300 K, without spin–orbit coupling. The plasma frequency is Drude's, unscreened. All electrons are taken to have one mean free path λ, which isn't calculated. Correlations that make electrons heavier are left out."], "caution": "Some of these results are doubtful; see the notes after them.", "structure": {"cell": {"a": 4.8, "c": 9.458}, "sites": [["Sr", "1a", 0, 0, 0], ["Mg", "4i", 0, 0.5, 0.3208], ["Sn", "1b", 0, 0, 0.5], ["Sn", "2h", 0.5, 0.5, 0.1512]], "relaxed_in": "r²SCAN", "starting_structure": "a calculated one from the Open Quantum Materials Database"}, "values": {"plasma_frequency_eV": 1.41, "rms_fermi_velocity_1e5_m_per_s": 4.31, "resistivity_times_mean_free_path_1e-16_ohm_m2": 111, "lowest_plasma_frequency_eV": 1.36, "highest_plasma_frequency_eV": 1.44, "resistivity_times_mean_free_path_along_best_axis_1e-16_ohm_m2": 107, "resistivity_times_mean_free_path_along_worst_axis_1e-16_ohm_m2": 118}, "ground_state": {"method": "r²SCAN", "program": "dft", "energy_above_hull_meV_per_atom": 3, "magnetic_order": "none"}, "notes_on_the_results": {"notes": ["The plasma frequency is 1.44 eV in the ab plane and 1.36 along c, with a root mean square of 1.41. On their own k-mesh, these sums have 0.11 states per eV and atom at the Fermi level.", "The resistivity times λ is 107 × 10⁻¹⁶ Ω m² in the ab plane and 118 along c, with a harmonic mean of 111.", "In this method it has few carriers, whose number rests on a slight overlap of the bands, so these figures are only rough."]}, "run_times": {"this_property": ["r²SCAN single point with band energies, 2 runs (8 atoms, 192 k-points): 11 s (bands at 50 k-points) and 14 s (bands at 105 k-points) on 4 vCPUs (AMD EPYC).", "r²SCAN single point with band energies, 5 runs (8 atoms, 192 k-points): from 8 s to 15 s (both of those: bands at 320 k-points) on 16 vCPUs, summing to 59 s.", "BoltzTraP2, band interpolation and Boltzmann transport, 4 runs (8 atoms): from 3 s (4 bands, 243 irreducible k-points) to 8 s (5 bands, 605 irreducible k-points) on 4 vCPUs (Intel Xeon), summing to 22 s.", "Together these used 19 vCPU-minutes."]}}